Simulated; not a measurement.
{"formula": "YMgTe2", "space_group": "Amm2", "property": "band gap", "method": {"name": "HSE06, without phonons or spin–orbit coupling", "program": "dft", "known_error": "In our tests HSE06 left no gap in two magnets that are measured to have one of about 1 eV or more."}, "notes": ["The calculation keeps the crystal's symmetry, so it could miss a gap that needs orbitals or charges to order, or atoms to pair."], "caution": "The crystal's structure or ground state is in some doubt; see the notes after the results.", "values": {"band_gap_eV": 0.0, "sizes_of_the_largest_moments_within_atomic_spheres_μB": {"Y": 0.17}}, "structure": {"cell": {"a": 4.199, "b": 4.085, "c": 13.325}, "sites": [["Y", "2a", 0, 0, 0], ["Mg", "2b", 0.5, 0, 0.2087], ["Te", "2a", 0, 0, 0.6789], ["Te", "2b", 0.5, 0, 0.4191]], "relaxed_in": "r²SCAN+rVV10", "starting_structure": "a calculated one from the Alexandria database"}, "ground_state": {"method": "r²SCAN+rVV10", "program": "dft", "energy_above_hull_meV_per_atom": 66, "band_gap_eV": 0.0, "band_gap_with_spin_orbit_eV": 0.0, "magnetic_order": "antiferromagnetic"}, "notes_on_the_results": {"notes": ["The valence and conduction bands overlap, by at least 0.08 eV.", "The remaining notes are on the crystal's structure and ground state.", "Only some starts reach its moments, and DFT often gives such a metal moments that the real one lacks, so this one's may not be real.", "The ground state's bands, in r²SCAN+rVV10, touch or overlap only slightly, and that functional can close a real gap."]}, "run_times": {"this_property": ["HSE06 single point with band energies (8 atoms, 72 k-points, bands at 11 k-points, spin-polarised): 72 s on 16 vCPUs (AMD EPYC)."]}}